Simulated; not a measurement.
{"formula": "PbO2", "space_group": "C2/m", "property": "Bader charges", "method": {"name": "r²SCAN, with Bader's analysis of the density", "program": "our DFT code", "known_error": "In our tests on over 100 crystals, our DFT code's and VASP's mean charges of an element differed by 0.01 e in the median, and by about 0.3 e at most, in perchlorates, where our DFT code's match a calculation with all the electrons."}, "notes": ["Sites are numbered by element in the order of the structure's list, and are given only where an element's atoms differ by 0.05 e or more.", "A Bader charge is not an oxidation state: in a salt it's usually smaller, and in an alloy it also counts how the atoms share the space.", "Our own script averages the atoms' charges, and gives any maximum of the density on a bond between two like atoms of a non-metal or metalloid to those atoms.", "The values leave out spin–orbit coupling."], "caution": "The crystal's structure or ground state is in some doubt; see the notes after the results.", "values": {"mean_charges_e": {"Pb": 2.16, "O": -1.08}, "charges_of_unlike_sites_e": {"O1": -1.1, "O2": -1.04, "O3": -1.11}, "mean_basin_volumes_Å3": {"Pb": 14.3, "O": 14.9}}, "structure": {"cell": {"a": 15.581, "b": 3.396, "c": 5.018, "beta": 95.19}, "sites": [["Pb", "2a", 0, 0, 0], ["Pb", "4i", 0.3413, 0, 0.4544], ["O", "4i", 0.0903, 0, 0.351], ["O", "4i", 0.2335, 0, 0.7183], ["O", "4i", 0.4302, 0, 0.149]], "relaxed_in": "r²SCAN", "starting_structure": "a calculated one from the Open Quantum Materials Database"}, "ground_state": {"method": "r²SCAN", "program": "our DFT code", "energy_above_hull_meV_per_atom": 45, "magnetic_order": "none"}, "notes_on_the_results": {"notes": ["The remaining notes are on the crystal's structure and ground state.", "The crystal's relaxation moved far from the starting structure.", "The crystal lies 45 meV per atom above another structure of this formula, a measured one (COD 9014175) in space group P4_2/mnm.", "In r²SCAN, a gap as narrow as this crystal's is often half the real one, or less."]}, "run_times": {"this_property": ["Our DFT code, r²SCAN single point with Bader charges (9 atoms, 750 k-points): 11 s on 16 vCPUs (AMD EPYC)."]}}